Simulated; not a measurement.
{"formula": "CuAsP", "space_group": "P2_1/c", "property": "effective masses", "method": {"name": "r²SCAN without spin–orbit coupling or phonons, as the bare bands' conductivity masses, averaged over each edge's carriers at 300 K", "program": "The DFT code and BoltzTraP2 26.3.1", "known_error": "In our tests against HSE06 with spin–orbit coupling, r²SCAN's mean masses were 8% off for the electrons of 12 semiconductors and 13% off for the holes of nine, which were mostly too light."}, "notes": ["A carrier's mass is the harmonic mean over directions.", "The distance to the next band is the least at one k-point, among the states within 0.1 eV of the edge.", "Coordinates of k are in the reciprocal axes of the conventional cell."], "structure": {"cell": {"a": 5.929, "b": 4.973, "c": 7.771, "beta": 111.3}, "sites": [["Cu", "4e", 0.1603, 0.0477, 0.4378], ["As", "4e", 0.2349, 0.7148, 0.7024], ["P", "4e", 0.4106, 0.1173, 0.0777]], "relaxed_in": "r²SCAN", "starting_structure": "a calculated one, made by putting other elements into a structure from the Materials Project or the Crystallography Open Database and relaxing it with the learned potential PET-OMat"}, "values": {"electron_mass_mₑ": 0.46, "electron_masses_by_direction_mₑ": {"at 6° from the normal to the ab plane": 0.37, "along b": 0.47, "at 6° from a": 0.56}, "electron_density_of_states_mass_mₑ": 0.64, "effective_density_of_conduction_states_at_300_K_per_cm3": 1.3e+19, "conduction_bottom_at": "near k = (0.05, 0, 0.2)", "distance_to_the_next_conduction_band_eV": 0.34, "hole_mass_mₑ": 0.53, "hole_masses_by_direction_mₑ": {"along b": 0.35, "at 8° from the normal to the ab plane": 0.6, "at 8° from a": 0.92}, "hole_density_of_states_mass_mₑ": 1.8, "effective_density_of_valence_states_at_300_K_per_cm3": 6.3e+19, "valence_top_at": "near k = (0.13, 0.36, −0.01)", "distance_to_the_next_valence_band_eV": 0.26}, "ground_state": {"method": "r²SCAN", "program": "dft", "energy_above_hull_meV_per_atom": 23, "magnetic_order": "none"}, "notes_on_the_results": {"notes": ["The valence band comes within 0.02 eV of its top at a point near k = (0.03, 0.31, −0.03) too.", "The remaining notes are on the crystal's structure and ground state.", "At its size, the gap in r²SCAN is typically 20 to 40% too narrow, by our tests, and can be under half the real one."]}, "run_times": {"this_property": ["r²SCAN single point with band energies, 5 runs (12 atoms, 120 k-points): from 10 s (bands at 78 k-points) to 22 s (bands at 263 k-points) on 16 vCPUs (AMD EPYC), summing to 75 s.", "r²SCAN single point with band energies, 2 runs (12 atoms, 120 k-points): 18 s (bands at 2 k-points) and 32 s (bands at 44 k-points) on 4 vCPUs (AMD EPYC).", "BoltzTraP2, band interpolation and Boltzmann transport (12 atoms, 4 bands, 628 irreducible k-points): 31 s on 4 vCPUs (AMD EPYC).", "Together these used 25 vCPU-minutes."]}}